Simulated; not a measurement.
{"formula": "Sr2Au3In4Ga", "space_group": "P-4m2", "property": "Bader charges", "method": {"name": "r²SCAN, with Bader's analysis of the density", "program": "our DFT code", "known_error": "In our tests on over 100 crystals, our DFT code's and VASP's mean charges of an element differed by 0.01 e in the median, and by about 0.3 e at most, in perchlorates, where our DFT code's match a calculation with all the electrons."}, "notes": ["Sites are numbered by element in the order of the structure's list, and are given only where an element's atoms differ by 0.05 e or more.", "A Bader charge is not an oxidation state: in a salt it's usually smaller, and in an alloy it also counts how the atoms share the space.", "Our own script averages the atoms' charges, and gives any maximum of the density on a bond between two like atoms of a non-metal or metalloid to those atoms.", "Electrons between the atoms, as in an electride, count as an atom's unless the density has a maximum there.", "The values leave out spin–orbit coupling."], "structure": {"cell": {"a": 4.639, "c": 11.565}, "sites": [["Sr", "2g", 0, 0.5, 0.2452], ["Au", "1a", 0, 0, 0], ["Au", "2g", 0, 0.5, 0.6358], ["In", "1c", 0.5, 0.5, 0.5], ["In", "1d", 0, 0, 0.5], ["In", "2g", 0, 0.5, 0.8693], ["Ga", "1b", 0.5, 0.5, 0]], "relaxed_in": "r²SCAN", "starting_structure": "a calculated one from the Alexandria database"}, "values": {"mean_charges_e": {"Sr": 1.44, "Au": -1.19, "In": 0.23, "Ga": -0.24}, "charges_of_unlike_sites_e": {"Au1": -1.03, "Au2": -1.27, "In1": 0.35, "In2": 0.35, "In3": 0.12}, "mean_basin_volumes_Å3": {"Sr": 20.6, "Au": 30.3, "In": 23.5, "Ga": 22.7}}, "ground_state": {"method": "r²SCAN", "program": "our DFT code", "energy_above_hull_meV_per_atom": 29, "magnetic_order": "none"}, "run_times": {"this_property": ["Our DFT code, r²SCAN single point with Bader charges (10 atoms, 384 k-points): 42 s on 4 vCPUs (AMD EPYC)."]}}